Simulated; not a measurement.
{"formula": "SiAs2", "space_group": "Pnma", "property": "refractive index and optical absorption", "method": {"name": "r²SCAN+rVV10 by independent particles, moved to HSE06's gap, without excitons, local fields, phonons or spin–orbit coupling", "program": "dft", "known_error": "In our tests on 54 crystals with direct gaps over 1.2 eV, it missed the refractive index measured below the gap by 3% on average, while Abbe numbers were about a quarter too high, and absorption near the edge was often only half the measured."}, "notes": ["Local fields would lower the index and the absorption most for light polarised perpendicular to its layers. In our tests on four layered semiconductors, that index less the one within the layers was 0.2 to 0.6 too high, so a large birefringence may be half the real one, and a small one many times too small or of the wrong sign.", "The onsets share the error of HSE06's gap. In our tests on 150 semiconductors to which it gave 1 to 4 eV, HSE06 missed the measured gap by 0.3 eV on average, and was up to about 1 eV too narrow in ionic ones.", "Coordinates of k are in the reciprocal axes of the conventional cell."], "caution": "Some of these results are doubtful; see the notes after them.", "structure": {"cell": {"a": 6.855, "b": 3.66, "c": 11.218}, "sites": [["Si", "4c", 0.1464, 0.25, 0.0572], ["As", "4c", 0.0243, 0.25, 0.855], ["As", "4c", 0.4915, 0.25, 0.0759]], "relaxed_in": "r²SCAN+rVV10", "starting_structure": "a calculated one from the Alexandria database"}, "values": {"refractive_index_at_long_wavelengths": 3.32, "electronic_permittivity": 11.0, "refractive_index_at_589_nm": 3.71, "refractive_index_at_589_nm_by_polarisation": {"along a": 3.84, "along b": 3.91, "along c": 3.39}, "birefringence_at_long_wavelengths": 0.235, "birefringence_at_589_nm": 0.524, "abbe_number": null, "onset_of_direct_absorption_at_1_per_μm_eV": 1.29, "onset_above_band_gap_eV": 0.15, "onset_of_direct_absorption_at_10_per_μm_eV": 2.68, "direct_absorption_at_589_nm_per_μm": 7.3, "efficiency_of_an_ideal_solar_cell_0.5_μm_thick_by_direct_absorption_percent": 27.2}, "ground_state": {"method": "r²SCAN+rVV10", "program": "dft", "energy_above_hull_meV_per_atom": 87, "magnetic_order": "none"}, "notes_on_the_results": {"notes": ["Every transition is moved up by 0.30 eV, which makes the least direct gap 1.28 eV, as in HSE06. The band gap in HSE06 is 1.14 eV, and without phonons nothing is absorbed between the two.", "The transition across r²SCAN+rVV10's least direct gap, at a point near k = (0.16, 0, 0.45), is allowed: its Kane energy 2|p|²/m is 1.02 eV, as a mean over polarisations (0.05 along a, 0.00 along b and 3.0 along c). That is summed over the 2 transitions within about 0.03 eV of the lowest.", "Some polarisation reaches 1 per μm at 1.28 eV, and at 1.78 eV all of them do, a spread of 0.50 eV. By axis, it is first reached at 1.78 eV along a, 1.50 eV along b and 1.28 eV along c.", "Up to 8 eV, the mean ε₂, smoothed by 0.1 eV, has a peak of 22 at 4.5 eV.", "Light of 589 nm lies above the direct gap, so the index there is the real part of a complex one, which we haven't tested and which can change fast with the wavelength. The mean index rises by 0.1521 from 656 to 486 nm, for an Abbe number of 17.8, which doesn't count, since the crystal absorbs at or near those wavelengths.", "Sunlight (AM1.5G) offers 43.0 mA/cm² above the band gap of 1.14 eV, of which a film 500 nm thick on a mirror, with no reflection at its front, absorbs 35.1 by direct transitions. With only the radiative loss of a perfect absorber with that gap, a film's efficiency would be 27.2%.", "The remaining notes are on the crystal's structure and ground state.", "The crystal lies 87 meV per atom above another structure of this formula, one from the Materials Project in space group Pbam.", "At its size, the gap in r²SCAN+rVV10 is typically 20 to 40% too narrow, by our tests, and can be under half the real one."]}, "run_times": {"this_property": ["HSE06 single point with band energies (12 atoms, 64 k-points, bands at 3 k-points): 28 s on 16 vCPUs (AMD EPYC).", "r²SCAN+rVV10 single point with independent-particle optics (12 atoms, 60 k-points, 30-point k-mesh for the optics, 121 bands, k·p interpolation between the k-points): 38 s on 4 vCPUs (Intel Xeon).", "r²SCAN+rVV10 single point with independent-particle optics (12 atoms, 60 k-points, 1 k-point for the optics, 18 empty bands): 23 s on 4 vCPUs (Intel Xeon).", "Together these used 12 vCPU-minutes."]}}